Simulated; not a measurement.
{"formula": "Ra2SbI", "space_group": "R-3m", "property": "Mössbauer parameters", "of": {"nucleus": "121Sb"}, "method": {"name": "r²SCAN+rVV10", "program": "dft", "known_error": "In our tests its isomer shifts missed 16 measured ones by 0.5 mm/s on average, and its quadrupole couplings missed 83 measured ones of various elements, three of them Sb's, by 10% in the median."}, "notes": ["The parameters are for atoms at rest. Velocities are for the γ ray of 37.13 keV. The coupling is eQVzz, for the ground level's tabulated quadrupole moment Q of −543 mb (Stone, IAEA, INDC(NDS)-0833, 2021).", "The isomer shift is against InSb, from the density at the nucleus by a straight line that is fitted to the measured shifts of 16 sites. In our tests that line put InSb itself at +0.47 mm/s, and not at zero. How well it ranks similar crystals hasn't been tested.", "Spin–orbit coupling is left out, which can move the gradients at and beside Sb and I. In our tests it moved some heavy elements' by next to nothing, and Bi's in Bi₂Se₃ by over half.", "The remaining notes are on the crystal's structure and ground state.", "Nearly all the compounds of Ra from which the hull is built are copies of like elements' compounds, so a missing competing phase is likelier than usual.", "The gap in r²SCAN+rVV10 is typically 20 to 30% too narrow, by our tests.", "With spin–orbit coupling a gap in r²SCAN+rVV10 is usually too narrow, so it needn't be nearer the real one than the gap without."], "structure": {"cell": {"a": 5.201, "c": 25.227}, "sites": [["Ra", "6c", 0, 0, 0.2604], ["Sb", "3a", 0, 0, 0], ["I", "3b", 0, 0, 0.5]], "relaxed_in": "r²SCAN+rVV10", "starting_structure": "a guess, made by putting other elements into another crystal's structure, with its cell estimated from like compounds, by learned potentials and a fit to DFT's volumes"}, "values": {"sites": {"Sb": {"isomer_shift_mm_per_s": 1.13, "quadrupole_coupling_mm_per_s": -1.88, "Vzz_1e21_V_per_m2": 4.28, "asymmetry": 0, "Vzz_axis": "along c"}}}, "ground_state": {"method": "r²SCAN+rVV10", "program": "dft", "energy_above_hull_meV_per_atom": 0, "magnetic_order": "none"}, "notes_on_the_results": {"notes": ["By Löwdin's projections, Sb's valence shell holds 1.48 s and 4.03 p electrons, of which the p orbital along the axis of Vzz holds 1.35 electrons, and the two across it 1.34 each on average. These counts move charge from anions to cations, so they compare only between sites with like neighbours, and to about 0.03 electron. In our tests an imbalance of under 0.2 electron followed the gradient poorly. In a few test crystals an s electron was worth about −19 mm/s of shift, and a p electron +1."]}, "run_times": {"this_property": ["r²SCAN+rVV10 single point with electric field gradients (4 atoms, 196 k-points): 10 s on 4 vCPUs (AMD EPYC).", "r²SCAN+rVV10 single point (4 atoms, 196 k-points): 11 s on 4 vCPUs (AMD EPYC).", "Together these used 84 vCPU-seconds."]}}